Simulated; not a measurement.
{"formula": "Ti3ZnN", "space_group": "Pm-3m", "property": "Bader charges", "method": {"name": "r²SCAN, with Bader's analysis of the density", "program": "our DFT code", "known_error": "In our tests on over 100 crystals, our DFT code's and VASP's mean charges of an element differed by 0.01 e in the median, and by about 0.3 e at most, in perchlorates, where our DFT code's match a calculation with all the electrons."}, "notes": ["A Bader charge is not an oxidation state: in a salt it's usually smaller, and in an alloy it also counts how the atoms share the space.", "Our own script averages the atoms' charges, and gives any maximum of the density on a bond between two like atoms of a non-metal or metalloid to those atoms.", "Electrons between the atoms, as in an electride, count as an atom's unless the density has a maximum there."], "values": {"mean_charges_e": {"Ti": 1.22, "Zn": -1.56, "N": -2.1}, "mean_basin_volumes_Å3": {"Ti": 11.4, "Zn": 22.6, "N": 11.6}}, "structure": {"cell": {"a": 4.086}, "sites": [["Ti", "3c", 0, 0.5, 0.5], ["Zn", "1a", 0, 0, 0], ["N", "1b", 0.5, 0.5, 0.5]], "relaxed_in": "r²SCAN", "starting_structure": "a calculated one from the Alexandria database"}, "ground_state": {"method": "r²SCAN", "program": "our DFT code", "energy_above_hull_meV_per_atom": 23, "magnetic_order": "none"}, "notes_on_the_results": {"notes": ["The remaining notes are on the crystal's structure and ground state.", "The crystal lies 23 meV per atom above another structure of this formula, one from the Materials Project in space group Cmcm."]}, "run_times": {"this_property": ["Our DFT code, r²SCAN single point with Bader charges (5 atoms, 1,372 k-points): 9 s on 4 vCPUs (AMD EPYC)."]}}